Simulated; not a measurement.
{"formula": "Pd2TiIn", "space_group": "Fm-3m", "property": "relaxed structure and ground state", "method": {"name": "rev-vdW-DF2", "program": "VASP 6.6.1", "in_general": "The crystal is relaxed with density functional theory in VASP, a plane-wave PAW code, using rev-vdW-DF2, a nonlocal van der Waals functional, with spin. DFT starts from a learned potential's guess (PET-MAD or PET-OMat) where that lies near the starting structure, and from the starting structure too where the guess goes far. A few collinear magnetic orders are tried wherever a moment survives, and the relaxation keeps the starting symmetry unless such an order lowers it. All this is at 0 K, for perfectly ordered crystals, without zero-point energy, spin–orbit coupling or a Hubbard U. VASP gives the energies, forces and stresses, and our own optimiser moves the atoms and the cell, with the stress corrected for the finite cutoff."}, "values": {"volume_Å3_per_atom": 16.44, "density_g_per_cm3": 9.48, "formation_energy_eV_per_atom": -0.58, "band_gap_eV": 0.0, "magnetic_order": "none"}, "structure": {"cell": {"a": 6.408}, "sites": [["Pd", "8c", 0.25, 0.25, 0.25], ["Ti", "4a", 0, 0, 0], ["In", "4b", 0.5, 0.5, 0.5]], "relaxed_in": "rev-vdW-DF2", "starting_structure": "a calculated one from the Materials Cloud three-dimensional crystals database, as copied in the data set Massive Atomic Diversity", "before_relaxation": {"space_group": "Fm-3m", "cell": {"a": 6.359}, "sites": [["Pd", "8c", 0.25, 0.25, 0.25], ["Ti", "4a", 0, 0, 0], ["In", "4b", 0.5, 0.5, 0.5]]}}, "notes_on_the_results": {"notes": ["Relaxed Pd₂TiIn: space group Fm-3m, 4 atoms in the primitive cell, 16.44 Å³ per atom, 9.48 g/cm³", "Neighbours: Pd has 4 Ti at 2.77 Å, 4 In at 2.77 Å and 6 Pd at 3.20 Å. Ti has 8 Pd at 2.77 Å and 6 In at 3.20 Å. In has 8 Pd at 2.77 Å and 6 Ti at 3.20 Å.", "Formation energy: −0.580 eV per atom, from fcc Pd (space group Fm-3m, ferromagnetic in rev-vdW-DF2, unlike the real metal), ω-Ti (space group P6/mmm; rev-vdW-DF2 puts this form 11 meV per atom lower than hcp Ti) and tetragonal In (space group I4/mmm).", "Magnetism: no moments. No lower state came from starting with parallel or opposed spins.", "Band gap (rev-vdW-DF2): none, so it is a metal. The density of states at the Fermi level, averaged over about 0.1 eV, is 0.91 per eV per atom."]}, "run_times": {"this_calculation": ["VASP, rev-vdW-DF2 single point, 10 runs (light settings): from 25 s (4 atoms, 7×7×7 k-mesh) to 2.6 min (8 atoms, 256 k-points, spin-polarised) on 16 vCPUs, summing to 11 min.", "The learned potential PET-OMat, finite-difference Hessian to precondition DFT's relaxation, 2 runs (4 atoms): 7 s each on 4 vCPUs (Intel Xeon).", "VASP, rev-vdW-DF2 relaxation, 2 runs (4 atoms, 3 steps): 67 s (7×7×7 k-mesh) and 2.7 min (12×12×12 k-mesh) on 16 vCPUs (AMD EPYC).", "VASP, rev-vdW-DF2 single point with band energies (4 atoms, 9×9×9 k-mesh, bands at 72 k-points): 89 s on 16 vCPUs (Intel Xeon).", "Together these used 4.4 vCPU-hours."]}}